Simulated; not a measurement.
{"formula": "AgZnPS4", "space_group": "I-4", "property": "Seebeck coefficient against doping and temperature", "of": {"carriers": "electrons"}, "method": {"name": "Boltzmann equation at a constant relaxation time, on r²SCAN's bands with spin–orbit coupling", "program": "The DFT code and BoltzTraP2 26.3.1", "known_error": "In our only tests with gaps over 1 eV in r²SCAN, on three oxides and TiCoSb, whose gaps reach 2.2 eV, it fell short of all 14 measured coefficients, typically by a third."}, "notes": ["BoltzTraP2 interpolated the bands from 261 k-points that symmetry leaves distinct, and misses further points near the edges by about 1 meV.", "Each mass is that of one parabolic band with as many electrons and the same conductivity or Seebeck coefficient.", "The values without an axis are for grains of all orientations side by side.", "While one sign of carrier conducts, the coefficient depends on how the relaxation time changes with energy, and not on its length. The second set of values has scattering in proportion to the density of states, which in doped crystals missed measurements by more, nearly always falling short, and sometimes had the wrong sign.", "Doping only moves the Fermi level in the static crystal's bands, which is crude at 10²¹ per cm³. Phonon drag and polarons are left out, and whether the crystal can be so doped or so heated isn't calculated.", "The remaining notes are on the crystal's structure and ground state.", "r²SCAN puts Cu's and Ag's filled d levels too high, so such a compound's gap is typically 0.6 to 1.1 eV too narrow, and can close."], "caution": "Some of these results are doubtful; see the notes after them.", "values": {"net_doping_per_cm3": [1e+18, 1e+19, 1e+20, 1e+21], "seebeck_coefficient_microvolt_per_K": {"300 K": [-710, -512, -318, -138], "600 K": [-780, -582, -384, -187], "900 K": [-804, -606, -407, -207]}, "seebeck_coefficient_with_scattering_by_density_of_states_microvolt_per_K": {"300 K": [-626, -428, -241, -110], "600 K": [-746, -548, -352, -172], "900 K": [-792, -593, -396, -202]}, "seebeck_coefficient_by_axis_microvolt_per_K": {"a": {"300 K": [-703, -505, -310, -134], "600 K": [-779, -581, -383, -188], "900 K": [-806, -608, -410, -210]}, "c": {"300 K": [-734, -536, -340, -149], "600 K": [-784, -585, -387, -184], "900 K": [-798, -600, -401, -197]}}, "conductivity_over_relaxation_time_1e18_per_ohm_m_s": {"300 K": [0.013, 0.13, 1.3, 13], "600 K": [0.012, 0.12, 1.2, 11], "900 K": [0.01, 0.1, 1.0, 9.9]}, "conductivity_over_relaxation_time_by_axis_1e18_per_ohm_m_s": {"a": {"300 K": [0.015, 0.15, 1.5, 14], "600 K": [0.013, 0.13, 1.3, 12], "900 K": [0.011, 0.11, 1.1, 11]}, "c": {"300 K": [0.0096, 0.096, 0.98, 11], "600 K": [0.0096, 0.096, 0.96, 9.4], "900 K": [0.0084, 0.084, 0.84, 8.0]}}, "fermi_level_above_the_conduction_band_bottom_eV": {"300 K": [-0.14, -0.08, -0.02, 0.06], "600 K": [-0.34, -0.22, -0.1, 0.03], "900 K": [-0.56, -0.39, -0.21, -0.01]}, "conductivity_mass_in_electron_masses": {"300 K": [2.1, 2.1, 2.1, 2.2], "600 K": [2.4, 2.4, 2.4, 2.5], "900 K": [2.7, 2.7, 2.7, 2.8]}, "seebeck_mass_in_electron_masses": {"300 K": [5.4, 5.4, 5.4, 5.4], "600 K": [4.6, 4.6, 4.6, 4.3], "900 K": [3.7, 3.7, 3.7, 3.4]}, "highest_power_factor_over_relaxation_time_1e10_W_per_m_K2_s": {"300 K": 24, "600 K": 39, "900 K": 42}, "doping_at_that_power_factor_per_cm3": {"300 K": 8e+20, "600 K": 1e+21, "900 K": 1e+21}, "seebeck_coefficient_at_that_power_factor_microvolt_per_K": {"300 K": -155, "600 K": -187, "900 K": -207}, "gap_of_these_bands_eV": 2.78}, "structure": {"cell": {"a": 5.797, "c": 9.269}, "sites": [["Ag", "2a", 0, 0, 0], ["Zn", "2b", 0, 0, 0.5], ["P", "2c", 0, 0.5, 0.25], ["S", "8g", 0.2026, 0.2693, 0.3611]], "relaxed_in": "r²SCAN", "starting_structure": "a calculated one from the Open Quantum Materials Database"}, "ground_state": {"method": "r²SCAN", "program": "dft", "energy_above_hull_meV_per_atom": 0, "magnetic_order": "none"}, "notes_on_the_results": {"notes": ["The bands have a gap of 2.78 eV, against a gap of 2.79 eV without spin–orbit coupling.", "Within 0.3 eV of their bottom, the conduction bands have minima at the zone-boundary point k = (0.5, 0.5, 0.5) (2 valleys), at Γ (one valley, 0.02 eV higher), at a point near k = (0.12, 0.19, 1) (4 valleys, in one spin–orbit branch, 0.04 eV higher) and at a point near k = (0.12, 0.19, 1) (one valley, in one spin–orbit branch, 0.05 eV higher). Here k is in the reciprocal axes of the conventional cell. Valleys with a barrier of under 15 meV between them count as one. Where the coupling parts the spins, a valley that is named for a point may lie beside it.", "The highest power factor is sought among the dopings of 10¹⁷ to 10²¹ per cm³ that give the coefficient the carriers' own sign, and leave the Fermi level within 0.5 eV of the gap. At 600 and 900 K it is still rising at one of those limits."]}, "run_times": {"this_property": ["r²SCAN+SOC single point with band energies, 3 runs (7 atoms, 4×4×4 k-mesh): from 6 s (bands at 39 k-points) to 20 s (bands at 230 k-points) on 16 vCPUs (AMD EPYC), summing to 33 s.", "BoltzTraP2, band interpolation and Boltzmann transport (7 atoms, 14 bands, 261 irreducible k-points): 7 s on 4 vCPUs (Intel Xeon).", "BoltzTraP2, band interpolation and search for valleys (7 atoms, 14 bands, 261 irreducible k-points): 3 s on 4 vCPUs (Intel Xeon).", "Together these used 9.5 vCPU-minutes."]}}